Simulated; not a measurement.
{"title": "A matched pair for the selective deposition of HfO₂: HfCp₂Me₂, with no inhibitor, on oxidised Cu and on SiO₂", "precursor": "HfCp₂Me₂ [bis(cyclopentadienyl)dimethylhafnium]", "series": ["Selective deposition: HfCp₂Me₂ [bis(cyclopentadienyl)dimethylhafnium], with no inhibitor, on two surfaces. The first is each member in turn, and the second is amorphous SiO₂ with 4.1 OH per nm²", "Selective deposition: each precursor, with no inhibitor, on two surfaces. The first is Cu₂O(100) with 5.6 bridging OH per nm² (a model of copper's native oxide), and the second is amorphous SiO₂ with 4.1 OH per nm²"], "method": "Plane-wave PAW DFT, on periodic slabs. Learned potentials quenched any glass and proposed the poses and paths, and r²SCAN+rVV10 refined the lowest, so it gives the structures, bond lengths and charges. The other functionals' energies are single points on those structures, with hybrids only where the slab has a gap. A lower pose or path may exist, and only a few sorts of first reaction were searched.", "known_errors": "Such calculations failed our test of whether they predict a measured selectivity. A kinetic rule, which we fixed beforehand, turned their energies into a call of growth on one surface, on the other, or with no selectivity. It was right for 22 of 50 published cases (44%), where always saying “no selectivity” is right for 25. Of the 25 selective cases it got 6 and had 3 backwards, and it called 9 of the other 25 selective. Where all the functionals agreed it was right for 19 of 38. On 24 further cases it got 11, as does that same guess. This tests the slabs, the energies and that rule together, and says nothing of any one energy's accuracy. The simpler comparisons of rates that are given here weren't tested themselves, and neither they nor the methods' agreement should be read as a forecast of whether or where a film grows. Each surface is one small, ideal patch, which is taken to stay as it is. A rate is that of the most reactive site that was found, however scarce, so a face with few such sites can seem as reactive as one with many. Steps, grain boundaries, dirt, later reactions, the precursor's decomposition in the gas and the growth of nuclei are left out, so a ratio of first steps' rates isn't a film's selectivity. This method's transition states missed our check against measurements: r²SCAN+rVV10 put 18 of 19, mostly of small molecules on silicon and metals, lower against the gas than experiments do, and was off by 0.38 eV on average (76% of their mean size, or 3.7 decades in a rate at 250 °C), and rev-vdW-DF2 by 0.30 eV (59%). A second check judged r²SCAN+rVV10's mean errors by pass marks that we fixed beforehand. Its measurements are mostly of small molecules, and its desorptions mostly of weakly bound ones, near 200 K. The 55 free-energy barriers to desorption from metals were 22% off, mostly too high, which passes, but is no better than guessing one value for all (rev-vdW-DF2 was 30% off, mostly too low, and misses). Without Au and Ag r²SCAN+rVV10's error is 32%, which would miss. The 31 on bare oxides and graphite were 18% off, which passes (rev-vdW-DF2 was 29% off, and misses). The 20 prefactors of desorption were 1.5 decades off, mostly too high, which only just passes, but is no better than guessing one value for all. The 16 free-energy barriers to a first reaction on metals were 26% off, mostly too low, which misses (rev-vdW-DF2 was 26% off, mostly too low, and misses). The 14 free-energy barriers to a layer's decomposition on metals were 51% off, mostly too high, which misses, and is no better than guessing one value for all (rev-vdW-DF2 was 50% off, and misses). The worst was four times too high, in a perfect layer that left its fragments no free site, and 3 more layers gave no value. The 10 chances that a precursor reacts at a collision were 4.2 decades off, too high in 8, which misses, and is no better than guessing one value for all (rev-vdW-DF2 was 4.0 decades off, too high in 8, and misses). About half of those references are our estimates from the dose that saturates a face, whereas the calculation is for its best site. The 12 chances that H₂ or CH₄ reacts at a collision with a metal were 1.6 decades off, too high in 12, which passes (rev-vdW-DF2 was 1.0 decades off, too high in 10, and passes). The 43 full layers' densities were 27% off, which misses. On metals the outcome was right for 42 of 43 molecules that react on heating, and 18 of 27 that leave whole, which misses. Another 5 of its slowest cases hadn't ended. No rate was checked for a precursor of Mo, Ru or Hf, on a native oxide, or for any precursor on a layer. The SiO₂ slab isn't in its lowest form. The values here count from the slab as it was prepared, unless they say otherwise.", "definitions": "Energies are electronic ones, in eV, with no zero-point term. A binding energy, a top and a reaction energy count from the surface and the molecule apart, and are negative where they lie lower. A reaction's top is its highest saddle, or what stands in for one, and its products may lie higher still. Its barrier is that top above the whole molecule's bound state, as it's given. No barrier was searched between that state and the gas or a path's start, so the desorption barrier is taken as the binding's size. A reaction's values are those of the site where its path was followed, and its product may lie lower at another. A table of the fastest reaction's rates takes each method's own fastest at each temperature. A star marks what is bound to the surface, and ·H a molecule or ligand that has taken up a hydrogen.", "rates": {"about": "Rates are by transition-state theory, from each named method's energies on r²SCAN+rVV10's structures, with a value for each temperature. The spread is the range of the methods' logarithms. rev-vdW-DF2 and optB88-vdW are close kin, so their agreement shows little. Gases are ideal, with their translation, rigid rotation, symmetry number and spin. Calculated vibrations are r²SCAN+rVV10's harmonic ones, of the whole molecule and of the surface's light atoms that it engages. A small imaginary one counts as real, and any under 50 cm⁻¹ is raised to that. Estimated vibrations come from a rule of ours, which turns a gas's rigid motions into soft vibrations and is fitted to calculated ones, so their prefactors are only typical ones. On 919 calculated states, most of them outside that fit, it misses the free energy's thermal part by 12% on average (about 13-fold in a rate at 280 °C), and by far more with bulky ligands, so it's shifted to match a like calculated state where there is one. Every site is taken to cover 0.2 nm², to match the calculated one, to ignore its neighbours and to trap each molecule that strikes it while it's empty. Desorption follows from that by detailed balance. “At once” marks a constant over kT/h, about 10¹³ s⁻¹, where this theory fails and no spread is given. A reaction's rate is how fast an unreacted site is converted for good, if that were its only reaction. A product can fall back until its by-product leaves, or until a further step uses it up, which is assumed to take a second. Only the time that a site spends unreacted is counted, so a rate can exceed that step's. The rate includes the wait for a molecule, so it can't exceed the collisions, and methods that all reach that limit may still differ on the barrier. Tunnelling, other conformers and a weakly bound molecule's free gliding are left out, so the spread isn't the whole error. These are single steps on an ideal face, and not rates of growth.", "celsius": [150, 250, 350], "pressures_Pa": {"precursor": 10}}, "surfaces": {"oxidised Cu": {"is": "Cu₂O(100) with 5.6 bridging OH per nm² (a model of copper's native oxide)", "note": "A real native oxide is disordered, can have Cu(II) at its top, and has the metal beneath it. This slab has none of those, and no Cu that lacks a bond.", "slab's_band_edges_from_the_vacuum_eV": {"r²SCAN+rVV10": {"highest_filled": -4.16, "lowest_empty": -3.0}, "HSE06-D3(BJ)": {"highest_filled": -4.9, "lowest_empty": -2.51}}}, "SiO₂": {"is": "amorphous SiO₂ with 4.1 OH per nm²", "note": "This is one patch of 1.5 nm² of one glass, whose sites differ from each other and from other patches'. It has strained small rings, and hollows about 5 Å deep.", "slab's_band_edges_from_the_vacuum_eV": {"r²SCAN+rVV10": {"highest_filled": -8.15, "lowest_empty": -1.93}, "HSE06-D3(BJ)": {"highest_filled": -9.09, "lowest_empty": -1.75}}}}, "precursor_on_the_clean_surfaces": {"oxidised Cu": {"cell": "1.43 nm², 120 atoms before the gas, 1×1 k-points and 540 eV", "whole_molecule": {"held_by": "no bond or hydrogen bond, going by distances", "shortest_distances_Å": {"its Hf to the face's H": 2.99}, "bader_charge_of_the_bound_molecule_e": -0.01, "binding_energy_eV": {"r²SCAN+rVV10": -0.98, "rev-vdW-DF2": -0.75, "optB88-vdW": -0.99, "HSE06-D3(BJ)": -1.11, "spread": "0.36 eV (37%)"}, "vibrations": "calculated", "desorption": {"log10_prefactor_per_second_at_250_C": 17.5, "log10_rate_constant_per_second": {"r²SCAN+rVV10": [7.1, 9.1, 10.4], "rev-vdW-DF2": [9.8, 11.3, 12.2], "optB88-vdW": [6.9, 8.9, 10.3], "HSE06-D3(BJ)": [5.5, 7.8, 9.3], "spread": [4.3, 3.5, 2.9]}}}, "fastest_reaction_by_r²SCAN+rVV10_at_250_C": {"equation": "O–H* + HfCp₂Me₂ → O–Hf(C₅H₅)₂Me* + CH₄", "sort": "exchange of its Me with the face's O–H", "lengths_at_its_top_Å": {"O–H, parting": 1.12, "Hf–C, parting": 2.61, "H–C, forming": 1.5, "Hf–O, forming": 2.26}, "barrier_eV": {"r²SCAN+rVV10": 0.37, "rev-vdW-DF2": 0.48, "optB88-vdW": 0.49, "HSE06-D3(BJ)": 0.5, "spread": "0.13 eV (35%)"}, "top_eV": {"r²SCAN+rVV10": -0.61, "rev-vdW-DF2": -0.27, "optB88-vdW": -0.5, "HSE06-D3(BJ)": -0.61, "spread": "0.34 eV (56%)"}, "reaction_energy_with_the_by_product_in_the_gas_eV": {"r²SCAN+rVV10": -2.48, "rev-vdW-DF2": -2.18, "optB88-vdW": -2.44, "HSE06-D3(BJ)": -2.56, "spread": "0.38 eV (15%)"}, "desorption_barrier_of_the_by_product_eV": {"r²SCAN+rVV10": 0.22, "rev-vdW-DF2": 0.18, "optB88-vdW": 0.25, "HSE06-D3(BJ)": 0.24, "spread": "0.07 eV (32%)"}, "vibrations": "calculated", "log10_prefactor_per_second_at_250_C": 11.1}, "log10_rate_of_the_fastest_reaction_per_site_per_second": {"r²SCAN+rVV10": [4.0, 3.3, 2.4], "rev-vdW-DF2": [0.7, 0.1, -0.3], "optB88-vdW": [3.3, 2.2, 1.5], "HSE06-D3(BJ)": [4.0, 3.3, 2.4], "spread": [3.3, 3.2, 2.7]}, "other_reactions": [{"equation": "HfCp₂Me₂ → Hf(C₅H₅)₂Me* + Me*, with one of the face's OH pulled off it and onto the Hf in the product's settled form, so that the unit has no bond to the face", "doubts": ["Some of these results are doubtful; see the notes after them."], "r²SCAN+rVV10": {"top_eV": -0.16, "reaction_energy_eV": -1.89}, "notes_on_the_results": {"doubts": ["Its product is a neutral HfC₁₁H₁₄O with no bond to the face, which could desorb. That wasn't calculated, so its rate isn't that of anything's staying, and leaves out any escape before that product falls back.", "Its reaction energy is that of a lower form of the product, to which no way was calculated."]}}]}, "SiO₂": {"cell": "1.45 nm², 101 atoms before the gas, 1×1 k-points and 540 eV", "whole_molecule": {"held_by": "no bond or hydrogen bond, going by distances", "shortest_distances_Å": {"its C to the face's H": 2.1}, "bader_charge_of_the_bound_molecule_e": 0.06, "binding_energy_eV": {"r²SCAN+rVV10": -1.2, "rev-vdW-DF2": -1.09, "optB88-vdW": -1.44, "HSE06-D3(BJ)": -1.35, "ωB97M-V": -1.3, "spread": "0.35 eV (29%)"}, "vibrations": "calculated", "desorption": {"log10_prefactor_per_second_at_250_C": 18.1, "log10_rate_constant_per_second": {"r²SCAN+rVV10": [5.3, 7.8, 9.4], "rev-vdW-DF2": [6.6, 8.9, 10.3], "optB88-vdW": [2.4, 5.5, 7.5], "HSE06-D3(BJ)": [3.4, 6.3, 8.2], "ωB97M-V": [4.1, 6.8, 8.6], "spread": [4.2, 3.4, 2.8]}}}, "fastest_reaction_by_r²SCAN+rVV10_at_250_C": {"equation": "O–H* + HfCp₂Me₂ → O–Hf(C₅H₅)₂Me* + CH₄", "doubts": ["Some of these results are doubtful; see the notes after them."], "sort": "exchange of its Me with the face's O–H", "lengths_at_its_top_Å": {"O–H, parting": 1.31, "Hf–C, parting": 2.43, "H–C, forming": 1.32, "Hf–O, forming": 3.58}, "barrier_eV": {"r²SCAN+rVV10": 0.46, "rev-vdW-DF2": 0.36, "optB88-vdW": 0.38, "HSE06-D3(BJ)": 0.51, "ωB97M-V": 0.64, "spread": "0.28 eV (61%)"}, "top_eV": {"r²SCAN+rVV10": -0.74, "rev-vdW-DF2": -0.72, "optB88-vdW": -1.05, "HSE06-D3(BJ)": -0.84, "ωB97M-V": -0.66, "spread": "0.39 eV (53%)"}, "reaction_energy_with_the_by_product_in_the_gas_eV": {"r²SCAN+rVV10": -2.51, "rev-vdW-DF2": -2.42, "optB88-vdW": -2.74, "HSE06-D3(BJ)": -2.58, "ωB97M-V": -2.59, "spread": "0.32 eV (13%)"}, "desorption_barrier_of_the_by_product_eV": {"r²SCAN+rVV10": 0.16, "rev-vdW-DF2": 0.15, "optB88-vdW": 0.22, "HSE06-D3(BJ)": 0.18, "ωB97M-V": 0.18, "spread": "0.07 eV (44%)"}, "vibrations": "calculated", "log10_prefactor_per_second_at_250_C": 12.4, "notes_on_the_results": {"doubts": ["Another proposed path, which might be lower, came to nothing in DFT."]}}, "log10_rate_of_the_fastest_reaction_per_site_per_second": {"r²SCAN+rVV10": [4.1, 4.1, 3.7], "rev-vdW-DF2": [4.1, 4.0, 3.7], "optB88-vdW": [4.1, 4.1, 4.1], "HSE06-D3(BJ)": [4.1, 4.1, 4.0], "ωB97M-V": [4.1, 3.9, 3.3], "spread": [0.0, 0.2, 0.8]}, "other_reactions": [{"equation": "O–H* + HfCp₂Me₂ → O–Hf(C₅H₅)Me₂* + CpH", "doubts": ["Some of these results are doubtful; see the notes after them."], "r²SCAN+rVV10": {"top_eV": 0.36, "reaction_energy_with_the_by_product_in_the_gas_eV": -0.49}, "notes_on_the_results": {"doubts": ["Its saddle is very loose, or another motion's."]}}]}}, "comparison": {"about": "These are calculated steps on ideal slabs, and no forecast of whether or where a film grows, even where the methods agree. A rule that we built on such steps called 22 of 50 published cases of selective deposition rightly (44%), where always saying “no selectivity” gets 25. What follows comes from the same states as the rates above. The precursor's uptake is how often an empty site gains it for at least a second. Where the bound molecule stays that long, every collision is assumed to count, less any that a calculated saddle before that state turns back. Otherwise it's the collisions times the chance of its likeliest reaction that leaves its central atom there. It has a range where a product can fall back or carry that atom off, or where the whole molecule, if it ignored its neighbours, would fill most sites but leaves within a second, as the further step that uses that state up takes a second or no time. Where r²SCAN+rVV10 has a by-product leave within that second, its calculated exit is the further step, and gives no range.", "log10_of_the_precursor's_uptake_on_oxidised Cu_over_that_on_SiO₂": {"r²SCAN+rVV10": [-0.1, -0.8, -1.3], "rev-vdW-DF2": [-3.4, -4.0, -4.0], "optB88-vdW": [-0.8, -1.8, -2.6], "HSE06-D3(BJ)": [-0.1, -0.8, -1.6], "spread": [3.3, 3.2, 2.7]}, "at_250_C": "By r²SCAN+rVV10, on oxidised Cu the precursor is taken up by reacting (O–H* + HfCp₂Me₂ → O–Hf(C₅H₅)₂Me* + CH₄), at about 10^3 s⁻¹. On oxidised Cu the precursor also reacts to give a molecule that is taken to leave (HfCp₂Me₂ → Hf(C₅H₅)₂Me* + Me*, with one of the face's OH pulled off it and onto the Hf in the product's settled form, so that the unit has no bond to the face), at about 10^-2 s⁻¹, which doesn't deposit its central atom but may change the surface. On SiO₂ the precursor is taken up by reacting (O–H* + HfCp₂Me₂ → O–Hf(C₅H₅)₂Me* + CH₄), at about 10^4 s⁻¹. Its calculated uptake is within tenfold on the two by r²SCAN+rVV10 and HSE06-D3(BJ), but at least tenfold faster on SiO₂ by rev-vdW-DF2 and optB88-vdW. It's over 1 s⁻¹ on both by all 4 methods."}, "run_times": {"about": "Measured hours of all the calculations that this pair draws on, most of which other records share. A card is a GPU.", "programs": ["dft", "dft", "PET-MAD-S 1.6.0", "simple-dftd3 1.7"], "r²SCAN+rVV10": {"core_hours": 299.09, "card_hours": 0.28}, "rev-vdW-DF2": {"core_hours": 10.1}, "optB88-vdW": {"core_hours": 8.81}, "HSE06-D3(BJ)": {"core_hours": 40.23, "card_hours": 0.07}, "ωB97M-V": {"core_hours": 0.46, "card_hours": 0.15}, "searches, and other runs": {"core_hours": 321.92, "card_hours": 0.18}}}